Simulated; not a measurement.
{"formula": "Na3PdCr2Se6", "space_group": "C2/m", "property": "Bader charges", "method": {"name": "r²SCAN, with Bader's analysis of the density", "program": "our DFT code", "known_error": "In our tests on over 100 crystals, our DFT code's and VASP's mean charges of an element differed by 0.01 e in the median, and by about 0.3 e at most, in perchlorates, where our DFT code's match a calculation with all the electrons."}, "notes": ["Sites are numbered by element in the order of the structure's list, and are given only where an element's atoms differ by 0.05 e or more.", "A range is over the atoms of one site, which the magnetic order or its distortion makes unlike.", "A Bader charge is not an oxidation state: in a salt it's usually smaller, and in an alloy it also counts how the atoms share the space.", "Our own script averages the atoms' charges, and gives any maximum of the density on a bond between two like atoms of a non-metal or metalloid to those atoms.", "The remaining notes are on the crystal's structure and ground state.", "r²SCAN can choose the wrong magnetic order, or give one to a crystal that really has none."], "caution": "The crystal's structure or ground state is in some doubt; see the notes after the results.", "values": {"mean_charges_e": {"Na": 0.85, "Pd": 0.38, "Cr": 1.29, "Se": -0.92}, "charges_of_unlike_sites_e": {"Se1": -0.89, "Se2": {"from": -0.97, "to": -0.89}}, "mean_basin_volumes_Å3": {"Na": 9.5, "Pd": 16.4, "Cr": 10.9, "Se": 30.8}}, "structure": {"cell": {"a": 6.524, "b": 11.415, "c": 7.08, "beta": 107.61}, "sites": [["Na", "2a", 0, 0, 0], ["Na", "4g", 0, 0.3371, 0], ["Pd", "2d", 0, 0.5, 0.5], ["Cr", "4h", 0, 0.1676, 0.5], ["Se", "4i", 0.2331, 0, 0.6973], ["Se", "8j", 0.2391, 0.3299, 0.7046]], "relaxed_in": "r²SCAN", "starting_structure": "a calculated one from the Alexandria database"}, "ground_state": {"method": "r²SCAN", "program": "our DFT code", "energy_above_hull_meV_per_atom": 44, "magnetic_order": "ferrimagnetic"}, "notes_on_the_results": {"notes": ["The remaining notes are on the crystal's structure and ground state.", "A distortion to a lower symmetry strains the crystal by up to 1.1% and shifts atoms by up to 0.07 Å, which is averaged out in the structure that is given.", "Calculated moments can open a gap as narrow as this crystal's in one that is really a metal, as r²SCAN's do in TaSe₂, though a real gap may also be wider."]}, "run_times": {"this_property": ["Our DFT code, r²SCAN single point with Bader charges (24 atoms, 256 k-points, spin-polarised): 8.3 min on 16 vCPUs (Intel Xeon)."]}}